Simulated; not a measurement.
{"series": "Ta(N(CH3)2)2* + H* → Ta(N(CH3)2)* + HN(CH3)2*, on the clean faces of conductors", "what_changes": "the face", "about": "These values are gathered from the members' own records, and the series may have further members that aren't given here. A pair of members is compared in the methods that have both. The methods disagree on it if two put it in opposite orders, each by more than any stated margin, and it's otherwise too close to tell if one is within that margin. Signs are counted likewise. A percentage is null where the mean size is within the margin. Agreement between methods doesn't show that they're right.", "quantities": [{"quantity": "the reaction's energy, in eV", "methods_and_checks": ["Plane-wave PAW DFT. rev-vdW-DF2 made the structures and vibrations, from starts that learned potentials proposed, and r²SCAN+rVV10, optB88-vdW and RPBE are single points on those structures. optB88-vdW is close kin to rev-vdW-DF2, so their agreement shows little, and RPBE has no dispersion, so it binds large fragments too weakly. A star marks what is adsorbed. Each fragment is alone in its cell on a clean face, where a film that grows is crowded and rough. Energies are electronic, with no zero-point energy unless they say so. Against 9 binding energies of H, O and small molecules on Ru, Rh and Ir, derived from measurements, the mean absolute error was 0.33 eV (29% of the mean size) in rev-vdW-DF2, 0.49 (43%) in r²SCAN+rVV10, 0.33 (29%) in optB88-vdW and 0.29 (25%) in RPBE. In rev-vdW-DF2, all of them were too strong. RPBE's error is mostly that of NH₃ and two alkanes, which it binds too weakly or not at all. In rev-vdW-DF2, 7 differences between them of over 0.2 eV (0.61 on average) were 25% off, and 100% had the right sign. So rev-vdW-DF2 missed our pass mark (0.2 eV and 25%, with differences under 50% off and 85% right in sign). Trends between faces are barely tested. No measured case had a halogen, a precursor or a large ligand, or was on Mo or a compound. In all 26 whole reactions that were checked against tabulated enthalpies (of metal halides, carbonyls and RuO₄), all four methods put the way from the gaseous precursor to the film too far uphill, by a mean 1.6 to 1.9 eV a molecule (47% to 57% of the mean size). Their spread doesn't show this error, and how it's shared among the steps is unknown."], "members": [{"member": "Al₃Ta(110)", "rev-vdW-DF2": 0.39, "r²SCAN+rVV10": 0.29, "optB88-vdW": 0.41, "RPBE": -0.26}, {"member": "TaSi₂(10-12)", "rev-vdW-DF2": 0.39, "r²SCAN+rVV10": 0.41, "optB88-vdW": 0.42, "RPBE": 0.05}, {"member": "ε-TaN(10-11)", "rev-vdW-DF2": 1.04, "r²SCAN+rVV10": 1.13, "optB88-vdW": 1.03, "RPBE": 0.62}], "agreement": {"margin": 0.05, "all methods but RPBE": {"on_each_member's_sign": {"agree": 3, "disagree": 0}, "on_each_pair's_order": {"agree": 2, "disagree": 0, "too_close_to_tell": 1}}, "all methods": {"on_each_member's_sign": {"agree": 1, "disagree": 1, "too_close_to_tell": 1}, "on_each_pair's_order": {"agree": 2, "disagree": 0, "too_close_to_tell": 1}}, "r²SCAN+rVV10 against rev-vdW-DF2": {"on_each_member's_sign": {"agree": 3, "disagree": 0}, "on_each_pair's_order": {"agree": 2, "disagree": 0, "too_close_to_tell": 1}, "mean_difference": 0.00333, "mean_absolute_difference_as_percent_of_the_mean_size": 11.5, "mean_absolute_difference_in_changes_between_members_as_percent_of_their_mean_size": 29.2}, "optB88-vdW against rev-vdW-DF2": {"on_each_member's_sign": {"agree": 3, "disagree": 0}, "on_each_pair's_order": {"agree": 2, "disagree": 0, "too_close_to_tell": 1}, "mean_difference": 0.0133, "mean_absolute_difference_as_percent_of_the_mean_size": 3.3, "mean_absolute_difference_in_changes_between_members_as_percent_of_their_mean_size": 6.2}, "RPBE against rev-vdW-DF2": {"on_each_member's_sign": {"agree": 1, "disagree": 1, "too_close_to_tell": 1}, "on_each_pair's_order": {"agree": 2, "disagree": 0, "too_close_to_tell": 1}, "mean_difference": -0.47, "mean_absolute_difference_as_percent_of_the_mean_size": 77.5, "mean_absolute_difference_in_changes_between_members_as_percent_of_their_mean_size": 47.7}}}, {"quantity": "the barrier, as the rise from the reactants to the highest of them, the top and the products, in eV", "methods_and_checks": ["Plane-wave PAW DFT. rev-vdW-DF2 made the structures and vibrations, from starts that learned potentials proposed, and r²SCAN+rVV10, optB88-vdW and RPBE are single points on those structures. optB88-vdW is close kin to rev-vdW-DF2, so their agreement shows little, and RPBE has no dispersion, so it binds large fragments too weakly. A star marks what is adsorbed. Each fragment is alone in its cell on a clean face, where a film that grows is crowded and rough. Energies are electronic, with no zero-point energy unless they say so. Against 15 barriers of small molecules on Ru, Rh, Ir and NiAl, derived from measurements (three are those of functionals that match molecular beams, one of them RPBE), the mean absolute error was 0.41 eV (46% of the mean size) in rev-vdW-DF2, 0.50 (55%) in r²SCAN+rVV10, 0.35 (39%) in optB88-vdW and 0.16 (18%) in RPBE. On average rev-vdW-DF2 put the 7 from the gas 0.56 eV (77%) too low, the 5 splittings on the surface 0.29 eV (31%) too low and the 3 recombinations 0.28 eV (22%) too high. In rev-vdW-DF2, 29 differences between them of over 0.2 eV (0.87 on average) were 58% off, and 86% had the right sign. So rev-vdW-DF2 missed our pass mark (0.2 eV and 25%, with differences under 50% off and 85% right in sign). RPBE met it. Trends between faces are barely tested. No measured case had a halogen, a precursor or a large ligand, or was on Mo or a silicide. In all 26 whole reactions that were checked against tabulated enthalpies (of metal halides, carbonyls and RuO₄), all four methods put the way from the gaseous precursor to the film too far uphill, by a mean 1.6 to 1.9 eV a molecule (47% to 57% of the mean size). Their spread doesn't show this error, and how it's shared among the steps is unknown."], "members": [{"member": "Al₃Ta(110)", "rev-vdW-DF2": 1.22, "r²SCAN+rVV10": 1.26, "optB88-vdW": 1.25, "RPBE": 0.77}, {"member": "TaSi₂(10-12)", "rev-vdW-DF2": 1.28, "r²SCAN+rVV10": 1.38, "optB88-vdW": 1.25, "RPBE": 1.11}, {"member": "ε-TaN(10-11)", "rev-vdW-DF2": 2.07, "r²SCAN+rVV10": 2.25, "optB88-vdW": 2.07, "RPBE": 2.27}], "agreement": {"margin": 0.05, "all methods but RPBE": {"on_each_member's_sign": {"agree": 3, "disagree": 0}, "on_each_pair's_order": {"agree": 2, "disagree": 0, "too_close_to_tell": 1}}, "all methods": {"on_each_member's_sign": {"agree": 3, "disagree": 0}, "on_each_pair's_order": {"agree": 2, "disagree": 0, "too_close_to_tell": 1}}, "r²SCAN+rVV10 against rev-vdW-DF2": {"on_each_member's_sign": {"agree": 3, "disagree": 0}, "on_each_pair's_order": {"agree": 3, "disagree": 0}, "mean_difference": 0.107, "mean_absolute_difference_as_percent_of_the_mean_size": 7.0, "mean_absolute_difference_in_changes_between_members_as_percent_of_their_mean_size": 16.5}, "optB88-vdW against rev-vdW-DF2": {"on_each_member's_sign": {"agree": 3, "disagree": 0}, "on_each_pair's_order": {"agree": 2, "disagree": 0, "too_close_to_tell": 1}, "mean_difference": 0.0, "mean_absolute_difference_as_percent_of_the_mean_size": 1.3, "mean_absolute_difference_in_changes_between_members_as_percent_of_their_mean_size": 7.1}, "RPBE against rev-vdW-DF2": {"on_each_member's_sign": {"agree": 3, "disagree": 0}, "on_each_pair's_order": {"agree": 3, "disagree": 0}, "mean_difference": -0.14, "mean_absolute_difference_as_percent_of_the_mean_size": 17.9, "mean_absolute_difference_in_changes_between_members_as_percent_of_their_mean_size": 76.5}}}]}